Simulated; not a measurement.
{"formula": "Ca2(BO3)(OH)·H2O", "space_group": "P1", "property": "relaxed structure and formation energy", "method": {"name": "r²SCAN", "program": "dft", "known_error": "On oxides and halides in our tests, it missed measured formation enthalpies by 0.07 eV per atom and volumes by 1% on average. Its competing phases and elements may have used any of our builds. Put on one zero, their energies agreed within 0.13 meV per atom in nine of ten, but about one magnetic run in fifty ended in another state."}, "notes": ["The hull is built from a list of measured and predicted phases of these elements, in the same method. Most of those were relaxed by a learned potential and then loosely by DFT, which in a few left the potential's cell as it was.", "The formation energy leaves out zero-point energy, which matters with so much hydrogen.", "A label such as Ca1 counts that element's sites, in the structure's order.", "The formation energy is relative to fcc Ca, H₂ molecules, α-rhombohedral B and O₂ molecules.", "Our list of phases has no other structure of this formula, so none was compared.", "The gap in r²SCAN is typically 20 to 30% too narrow, by our tests."], "caution": "Some of these results are doubtful; see the notes after them.", "structure": {"cell": {"a": 4.434, "b": 5.142, "c": 6.055, "alpha": 73.49, "beta": 75.87, "gamma": 65.58}, "sites": [["Ca", "1a", 0, 0, 0], ["Ca", "1a", 0.4057, 0.3944, 0.5933], ["H", "1a", -0.0318, -0.0749, 0.4606], ["H", "1a", 0.3263, 0.3512, 0.1427], ["H", "1a", 0.3671, 0.0523, 0.3143], ["B", "1a", 0.801, 0.6408, 0.8316], ["O", "1a", 0.0692, 0.5539, 0.9504], ["O", "1a", 0.1791, 0.8525, 0.3633], ["O", "1a", 0.4778, 0.2066, 0.2554], ["O", "1a", 0.5656, 0.9197, 0.8175], ["O", "1a", 0.8205, 0.4376, 0.7148]], "relaxed_in": "r²SCAN", "before_relaxation": {"source": "a calculated one from the Open Quantum Materials Database", "space_group": "P1", "cell": {"a": 4.631, "b": 4.763, "c": 5.798, "alpha": 77, "beta": 77.86, "gamma": 65.28}, "sites": [["Ca", "1a", 0, 0, 0], ["Ca", "1a", 0.3796, 0.3872, 0.5723], ["H", "1a", 0.0327, 0.0408, 0.4781], ["H", "1a", 0.3222, 0.3495, 0.0953], ["H", "1a", 0.3764, 0.0358, 0.281], ["B", "1a", 0.7714, 0.6205, 0.7942], ["O", "1a", 0.0206, 0.5445, 0.929], ["O", "1a", 0.1657, 0.8901, 0.3698], ["O", "1a", 0.4821, 0.2127, 0.2074], ["O", "1a", 0.5099, 0.8926, 0.7948], ["O", "1a", 0.8284, 0.3876, 0.6603]]}}, "values": {"formation_energy_eV_per_atom": -2.265, "energy_above_hull_meV_per_atom": 57, "cohesive_energy_eV_per_atom": 5.13, "band_gap_eV": 4.82, "gap_is_direct": false, "least_direct_gap_eV": 5.11, "density_g_per_cm3": 2.42, "volume_Å3_per_atom": 10.84, "magnetic_order": "none", "dimensions_of_bonding": 3, "is_polar": true, "nearest_neighbours_Å": {"H–O": 0.96, "B–O": 1.37, "Ca–O": 2.25}, "neighbours": {"Ca1": "7 O at 2.28 to 2.91 Å", "Ca2": "6 O at 2.25 to 2.45 Å", "H1": "1 O at 0.96 Å, facing 1 O at 2.45 Å (O–H···O 155°)", "H2 and H3": "1 O at 1.00 to 1.04 Å, facing 1 O at 1.50 to 1.65 Å (O–H···O 170 to 173°)", "B": "3 O (1 at 1.37, 1 at 1.38 and 1 at 1.39 Å)", "O1": "1 B at 1.39 Å and 3 Ca (1 at 2.28, 1 at 2.45 and 1 at 2.91 Å)", "O2": "1 H at 0.96 Å and 2 Ca at 2.31 and 2.33 Å (Ca–O–Ca 132°)", "O3": "2 H at 1.00 and 1.04 Å (100° apart) and 2 Ca at 2.40 and 2.46 Å (Ca–O–Ca 128°)", "O4 and O5": "1 B at 1.37 to 1.38 Å and 3 Ca at 2.25 to 2.66 Å"}, "shortest_distances_of_other_pairs_Å": {"Ca–B": 2.69, "Ca–Ca": 3.38}, "lowest_mixture_of_other_formulas": [{"formula": "CaBO2(OH)", "space_group": "P2_1/c", "share_of_atoms": 0.545, "formation_energy_eV_per_atom": -2.575, "structure_is_from": "the Materials Project"}, {"formula": "Ca(OH)2", "space_group": "P-3m1", "share_of_atoms": 0.455, "formation_energy_eV_per_atom": -2.018, "structure_is_from": "the Materials Project"}], "energy_above_that_mixture_meV_per_atom": 57}, "notes_on_the_results": {"notes": ["DFT reaches this structure both by itself and after a learned potential has taken the relaxation's first steps. No distortion of lower symmetry was looked for, except any that an order of spins or orbitals brings, so the crystal may be unstable against one.", "The crystal's relaxation moved far from the starting structure.", "Through its 7 O, Ca1 shares a face with 1 Ca, edges with 1 Ca and 2 B, and corners with 7 Ca and 1 B. Through its 6 O, Ca2 shares a face with 1 Ca, edges with 1 Ca and 1 B, and corners with 5 Ca (Ca–O–Ca 119 to 141°) and 2 B. Through its 3 O, B shares edges with 3 Ca, and corners with 3 Ca.", "No moments survive from a start with parallel spins.", "The band gap is indirect, from the zone-boundary point k = (0.5, 0, 0.5) to Γ. The least direct gap lies at Γ. Here k is in the reciprocal axes of the conventional cell."]}, "run_times": {"relaxation_and_ground_state": ["The learned potential PET-MAD, first guess at the structure, which DFT may not use (11 atoms): 16 s on 4 vCPUs (Intel Xeon).", "r²SCAN single point, 2 runs (11 atoms, spin-polarised): 18 s (80 k-points) and 18 s (90 k-points) on 4 vCPUs (Intel Xeon).", "r²SCAN single point (11 atoms, 360 k-points): 12 s on 16 vCPUs (Intel Xeon).", "r²SCAN relaxation, 2 runs (11 atoms): 6 s (60 k-points, 2 steps) and 15 s (80 k-points, 6 steps) on 16 vCPUs (Intel Xeon).", "r²SCAN relaxation (11 atoms, 60 k-points, 12 steps): 39 s on 4 vCPUs (Intel Xeon).", "r²SCAN single point with band energies (11 atoms, 80 k-points, bands at 274 k-points): 7 s on 16 vCPUs (Intel Xeon).", "r²SCAN single point with band energies (11 atoms, 80 k-points, bands at 29 k-points): 22 s on 4 vCPUs (Intel Xeon).", "Together these used 18 vCPU-minutes."]}}